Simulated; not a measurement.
{"formula": "Na2PuSe2S", "space_group": "C2/m", "property": "magnetic ordering temperature, exchange couplings and magnons", "method": {"name": "r²SCAN fit to collinear orders' energies, with a classical Monte Carlo", "program": "The DFT code and UppASD 6.0.2", "known_error": "Our tests had too few crystals with such spins to give its error."}, "notes": ["These values belong to the calculated collinear order, which may well not be the real one, and another order would have others.", "The couplings are from the energies of collinear orders, with the relaxed crystal held. 16 runs were made, in cells of up to 24 atoms. The k-meshes have 30 to 64 points.", "The Curie–Weiss temperature is much rougher than an ordering temperature, and can have the wrong sign where couplings compete.", "With the same couplings, quantum spins S would have mean-field and Curie–Weiss temperatures (S + 1)/S times as large as these classical ones.", "The remaining notes are on the crystal's structure and ground state.", "A partly filled 5f shell has several states in r²SCAN, and a calculation can end in one that is up to 0.1 eV per atom above the lowest, with another gap and another ranking of the magnetic orders.", "r²SCAN puts the filled 5f levels of plutonium too high and the empty ones too low, so the real gap may be much wider than r²SCAN's.", "r²SCAN can choose the wrong magnetic order, or give one to a crystal that really has none."], "caution": "Some of these results are doubtful; see the notes after them.", "structure": {"cell": {"a": 7.155, "b": 12.461, "c": 7.156, "beta": 110.04}, "sites": [["Na", "2a", 0, 0, 0], ["Na", "2d", 0, 0.5, 0.5], ["Na", "4g", 0, 0.3466, 0], ["Pu", "4h", 0, 0.1622, 0.5], ["Se", "8j", 0.2461, 0.1773, 0.2656], ["S", "4i", 0.2154, 0, 0.7244]], "relaxed_in": "r²SCAN", "starting_structure": "a calculated one from the Open Quantum Materials Database"}, "values": {"curie_temperature_K": null}, "ground_state": {"method": "r²SCAN", "program": "dft", "energy_above_hull_meV_per_atom": 3, "magnetic_order": "ferromagnetic", "kind_of_order_is_decided_in_this_method": false}, "notes_on_the_results": {"notes": ["Because of the f moments of Pu, none of the figures below is given as a value.", "They are fitted to E = −Σ J e·e over pairs of unit vectors, so a positive J favours parallel spins. There are 7 couplings, out to 8.2 Å, which take in those of longer bonds. Of the couplings, 5 are too small to tell from none, and taken as none. The fit misses the energies by 0.95 meV per spin, where those energies span 43 meV per spin. So large a misfit could hide weak couplings that matter, so the results are rough. The spins are Pu 4.0 μB, by the orders' net moments. Spin–orbit coupling is left out, and the functional describes the f moments of Pu badly, so what follows may be far from the truth.", "The chief couplings in meV, each with the first atom's number of such neighbours: Pu–Pu +6.0 (1 at 4.04 Å), +18.3 (2 at 4.19 Å).", "All of one atom's couplings add up to: Pu +42.7 meV.", "In the model this order is stable against every small turn, so no spiral, canting or other order lies lower.", "In a classical Monte Carlo (UppASD) it orders at 48 K, against 165 K in mean field. In one direction its order has next to no stiffness, since its layers or chains are hardly coupled or since couplings cancel, and a lone layer or chain of such spins never quite orders. So the Monte Carlo's figure is only an estimate: the temperature at which the order spreads across the finite sample that was simulated, or across one of its layers. Whether and where the real crystal orders would depend on its anisotropy and on quantum fluctuations, which are left out. The Curie–Weiss temperature is +165 K for these classical spins.", "Magnons, by UppASD's linear spin-wave theory without anisotropy: their band is 43 meV wide, and some spins twist almost freely, at least in one direction, so no stiffness is given for the long waves.", "The remaining notes are on the crystal's structure and ground state.", "The ground state's moments on plutonium are the spins alone, without the orbital moments that spin–orbit coupling brings. The real moments on plutonium, and their order, may be quite different, or they may vanish.", "The magnetic order is undecided, since the lowest states are too close to rank with confidence.", "The gap depends on the order: in r²SCAN and on the same k-points, another state, with opposed spins and no net moment, has a gap that is 0.07 eV wider."]}, "run_times": {"this_property": ["r²SCAN single point, 2 runs (12 atoms, 4×4×4 k-mesh, spin-polarised): 2.7 to 3.2 min each on 4 vCPUs (Intel Xeon).", "r²SCAN single point, 14 runs (24 atoms, spin-polarised): from 37 s to 7.7 min (both of those: 32 k-points) on 16 vCPUs, summing to 28 min.", "UppASD, classical Heisenberg Monte Carlo temperature scan with the model's ground state and spin waves (2 spins and 3 couplings per cell, supercells of some thousands of spins): 23 s on 16 vCPUs (AMD EPYC).", "Together these used 7.9 vCPU-hours."]}}